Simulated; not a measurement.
{"material": "Hf0.5Zr0.5O2 with Y on 12.5% of the cation sites and compensating vacancies on 3.12% of the O sites, as a (001) film at 0% biaxial strain", "series": ["Hf0.5Zr0.5O2 with 2n Y on cation sites and n anion vacancies, in a cell of 32 formula units, as a (001) film at 0% strain: the number n changes", "Hf0.5Zr0.5O2 with 4 X on cation sites and 2 anion vacancies, in a cell of 32 formula units, as a (001) film at 0% strain: the element X changes", "Fluorite oxides with 4 Y on cation sites and 2 anion vacancies, in a cell of 32 formula units, as a (001) film at 0% strain: the host changes", "Hf0.5Zr0.5O2 with 4 Y on cation sites and 2 anion vacancies, in a cell of 32 formula units, as a (001) film: the strain changes"], "method": "Plane-wave PAW DFT in our DFT code, with static nuclei, in a neutral periodic cell of 32 formula units, Hf14Zr14Y4O62. Structures were searched with the learned potential PET-MAD, which also proposed the steps, and relaxed on r²SCAN+rVV10's forces at the k-point (¼, ¼, ¼). Values in r²SCAN, PBEsol and LDA are each relaxed again in that functional, on its own lattice, and HSE06's are single points on the r²SCAN+rVV10 structures. Energies, gaps and charges are taken on four k-points that include Γ, after a search for lower electronic states, which also tries spin in the main method, and in the others if the gap is narrow. A gap is between the last filled and the first empty level there, a defect's included. The smooth cutoff is centred at 570 eV, or 510 eV in HSE06. The film is a bulk cell with no surfaces, whose plane is held at this strain from the same composition's stress-free polar phase (positive is tensile). It can stretch and shear out of that plane. The polar phase's long axis is a, its polar and spacer layers alternate along b, and its polar axis is c. Space groups are those of the pure oxides. Each phase was tested for a plateau by relaxing its atoms further, towards 0.001 eV/Å, and then its cell if they moved, and any fall of over 0.5 meV per formula unit was kept. The cations are in one fixed quasi-random arrangement. Coordinations are Hoppe's effective ones, with their weighted bond lengths. PET-MAD tried each compensating vacancy or guest anion on each site in turn, separately in each stress-free phase. With several such vacancies that reaches only a few of their arrangements, so a phase's lowest one may lie several to tens of meV per formula unit under the one that is given. The search for the tetragonal phase leans against forms in which Hf and Zr lose their eighth bond, and of two searches for a sevenfold phase, one that keeps it whole is preferred to one that half collapses. Each rival phase is clamped to the same plane, in the lowest of the orientations that fit it best. The polar phase has the film's named orientation, and is listed again in its own lowest one, which is the fair match for its rivals. Lattices are in the first one's axes. The orientations that are tried follow the pure phase's shape and symmetry, so with dopants or vacancies an untried one can lie lower. The other methods keep the main one's orientations, which needn't be their lowest, as the functionals differ in how far they favour a denser one. A phase that wasn't found may last in an orientation that fits less well. Two cells' levels are lined up by the mean electrostatic potential at their O atoms. There is no vibrational, surface or interface energy.", "known_errors": ["The checks against measurements give mean differences, for r²SCAN+rVV10 unless another method is named. Our marks were set beforehand. A value's is in brackets, and changes between compositions or stresses have to be within 50% of their size, with 80% going the right way.", "The polar phase's lattice constants, against measured ones of HfO2 with Ce, Y or Zr and of ZrO2: 0.6% off on 16 values (mark 1%). This met our marks.", "The HSE06 gap, against a film of Hf0.5Zr0.5O2: 6% too high on 1 value (mark 10%). This met our marks.", "The tetragonal phase's energy over the monoclinic's at 0 K, against the heats of that change in hot HfO2 and ZrO2: 28% too high on 2 values (mark 30%); the change is 98% off. This missed our marks.", "Whether the dopants with which one lab found a high remanent polarisation (Y, La, Sr, Ba, Nd, Sm and Er) favour polar over monoclinic HfO2, at 6.25%, more than those with a low one (Al, Ga, In, Mg, Co and Ni): 42 of 42 pairs go the right way. This met our marks. The order within either group wasn't tested.", "Which way HfO2's phases move with more Y, Sr, Ba, Mg or Ce, against experiment: 5 of 6 go the right way. This met our marks. The wrong one is Mg's.", "Other dopants weren't checked, nor the effects of vacancies or strain.", "VASP's r²SCAN+rVV10 differs by 6% on 23 energies (of 36 meV per formula unit on average).", "In undoped crystals, on 33 energies (of 47 meV per formula unit on average), the differences from the RPA are 6% for r²SCAN+rVV10, 33% for r²SCAN, 13% for PBEsol, 35% for LDA and 50% for HSE06.", "A doped cell's stress-free phases are searched twice, the second time harder. So a lower form may remain.", "Another quasi-random arrangement of the dopants changed 84 energies between phases by 24% on average, and 28 meV per formula unit at most."], "doubts": ["Some of these results are doubtful; see the notes after them."], "energy_over_the_polar_phase_meV_per_formula_unit": {"monoclinic (P2₁/c)": {"r²SCAN+rVV10": -7.7, "r²SCAN": -21.0, "PBEsol": -22.0, "LDA": -8.9, "HSE06": -29.2, "methods_agree_on_the_sign": "yes"}, "antipolar orthorhombic (Pbca)": {"r²SCAN+rVV10": -1.5, "r²SCAN": 0.3, "PBEsol": 0.2, "LDA": 0.7, "HSE06": 1.2, "methods_agree_on_the_sign": "too close to tell"}, "tetragonal (P4₂/nmc)": {"methods_agree_on_the_sign": "no"}, "best-oriented polar": {"r²SCAN+rVV10": 0.0, "r²SCAN": 0.0, "PBEsol": 0.0, "LDA": 0.0, "HSE06": 0.0, "methods_agree_on_the_sign": "too close to tell"}}, "lowest_of_these": {"r²SCAN+rVV10": "monoclinic", "r²SCAN": "monoclinic", "PBEsol": "monoclinic", "HSE06": "monoclinic"}, "changes": {"from": "Hf0.5Zr0.5O2 with Y on 12.5% of the cation sites and compensating vacancies on 3.12% of the O sites, stress-free", "the monoclinic (P2₁/c) phase's energy over that of the polar phase in the film's named orientation, in meV per formula unit": {"r²SCAN+rVV10": 6.5, "r²SCAN": 8.3, "PBEsol": 7.1, "LDA": 6.1, "methods_agree_on_the_sign": "yes"}, "the antipolar orthorhombic (Pbca) phase's energy over that of the polar phase in the film's named orientation, in meV per formula unit": {"r²SCAN+rVV10": 0.8, "r²SCAN": 0.9, "PBEsol": 0.8, "LDA": 1.3, "HSE06": 0.4, "methods_agree_on_the_sign": "too close to tell"}, "the tetragonal (P4₂/nmc) phase's energy over that of the polar phase in the film's named orientation, in meV per formula unit": {"methods_agree_on_the_sign": "yes"}, "the polar phase's gap, in eV": {"r²SCAN+rVV10": 0.01, "r²SCAN": 0.01, "PBEsol": 0.01, "LDA": 0.01, "HSE06": 0.02, "methods_agree_on_the_sign": "too close to tell"}, "the polar phase's last filled and first empty levels, in eV": {"HSE06": [0.0, 0.01]}}, "phases": {"polar orthorhombic (Pca2₁)": {"search": "PET-MAD relaxed 17 starts, of which 17 kept this phase, and r²SCAN+rVV10 refined 1.", "r²SCAN+rVV10": {"a_b_c_A": [5.255, 5.079, 5.127], "angles_deg": [89.4, 90.0, 90.0], "volume_per_cation_site_A3": 34.21, "by_element": {"Y": {"bond_A": 2.287, "bader_charge_e": 2.25}, "Hf": {"coordination": 6.5, "bond_A": 2.121, "bader_charge_e": 2.72}, "Zr": {"coordination": 6.6, "bond_A": 2.143, "bader_charge_e": 2.68}, "O": {"coordination": 3.4, "bond_A": 2.144, "bader_charge_e": -1.36}}, "mean_anion_shifts_from_fluorite_A": {"tetragonal_along_a": 0.307, "polar_along_c": 0.236, "antipolar_along_c": 0.231}, "mean_stress_in_the_plane_GPa": 0.0, "rms_shift_from_the_pure_phase_A": 0.19}, "r²SCAN": {"a_b_c_A": [5.273, 5.09, 5.141], "angles_deg": [89.3, 90.1, 90.0]}, "PBEsol": {"a_b_c_A": [5.245, 5.073, 5.119], "angles_deg": [89.3, 90.0, 90.0]}, "LDA": {"a_b_c_A": [5.195, 5.036, 5.078], "angles_deg": [89.4, 89.9, 90.0]}, "gap_eV": {"r²SCAN+rVV10": 4.19, "r²SCAN": 4.23, "PBEsol": 3.76, "LDA": 3.75, "HSE06": 5.33}, "lowest_sites_found": [{"what": "anion vacancy", "bonded_sites": ["Hf", "Y", "Zr"], "nearest_dopant_A": 2.0, "nearest_vacancy_A": 5.8}, {"what": "anion vacancy", "bonded_sites": ["Hf", "Hf", "Zr"], "nearest_dopant_A": 3.4, "nearest_vacancy_A": 5.8}]}, "monoclinic (P2₁/c)": {"search": "PET-MAD relaxed 20 starts, of which 19 kept this phase, and r²SCAN+rVV10 refined 4.", "r²SCAN+rVV10": {"a_b_c_A": [5.255, 5.079, 5.311], "angles_deg": [98.3, 90.3, 90.0], "volume_per_cation_site_A3": 35.06, "by_element": {"Y": {"coordination": 6.6, "bond_A": 2.275, "bader_charge_e": 2.24}, "Hf": {"coordination": 6.5, "bond_A": 2.116, "bader_charge_e": 2.71}, "Zr": {"coordination": 6.5, "bond_A": 2.134, "bader_charge_e": 2.67}, "O": {"coordination": 3.4, "bond_A": 2.137, "bader_charge_e": -1.36}}, "mean_stress_in_the_plane_GPa": -1.3}, "r²SCAN": {"a_b_c_A": [5.273, 5.09, 5.334], "angles_deg": [98.4, 90.3, 90.0]}, "PBEsol": {"a_b_c_A": [5.245, 5.073, 5.314], "angles_deg": [98.6, 90.3, 90.0]}, "LDA": {"a_b_c_A": [5.195, 5.036, 5.266], "angles_deg": [98.6, 90.3, 90.0]}, "gap_eV": {"r²SCAN+rVV10": 4.08, "r²SCAN": 4.13, "PBEsol": 3.63, "LDA": 3.59, "HSE06": 5.19}, "last_filled_and_first_empty_levels'_shifts_from_the_polar_phase_eV": {"HSE06": [-0.06, -0.2]}, "lowest_sites_found": [{"what": "anion vacancy", "bonded_sites": ["Hf", "Y", "Zr"], "nearest_dopant_A": 2.1, "nearest_vacancy_A": 5.4}, {"what": "anion vacancy", "bonded_sites": ["Hf", "Hf", "Zr"], "nearest_dopant_A": 3.5, "nearest_vacancy_A": 5.4}]}, "antipolar orthorhombic (Pbca)": {"search": "PET-MAD relaxed 19 starts, of which 19 kept this phase, and r²SCAN+rVV10 refined 3.", "r²SCAN+rVV10": {"a_b_c_A": [5.255, 5.079, 5.12], "angles_deg": [89.8, 90.4, 90.0], "volume_per_cation_site_A3": 34.17, "by_element": {"Y": {"coordination": 6.7, "bond_A": 2.285, "bader_charge_e": 2.25}, "Hf": {"coordination": 6.6, "bond_A": 2.126, "bader_charge_e": 2.72}, "Zr": {"coordination": 6.6, "bond_A": 2.144, "bader_charge_e": 2.68}, "O": {"coordination": 3.4, "bond_A": 2.146, "bader_charge_e": -1.36}}, "mean_stress_in_the_plane_GPa": 0.6}, "r²SCAN": {"a_b_c_A": [5.273, 5.09, 5.133], "angles_deg": [89.8, 90.4, 90.0]}, "PBEsol": {"a_b_c_A": [5.245, 5.073, 5.113], "angles_deg": [89.8, 90.4, 90.0]}, "LDA": {"a_b_c_A": [5.195, 5.036, 5.072], "angles_deg": [89.9, 90.4, 90.0]}, "gap_eV": {"r²SCAN+rVV10": 4.21, "r²SCAN": 4.25, "PBEsol": 3.75, "LDA": 3.73, "HSE06": 5.32}, "last_filled_and_first_empty_levels'_shifts_from_the_polar_phase_eV": {"HSE06": [-0.07, -0.07]}, "lowest_sites_found": [{"what": "anion vacancy", "bonded_sites": ["Hf", "Y", "Zr"], "nearest_dopant_A": 2.0, "nearest_vacancy_A": 5.3}, {"what": "anion vacancy", "bonded_sites": ["Hf", "Hf", "Zr"], "nearest_dopant_A": 3.6, "nearest_vacancy_A": 5.3}]}, "tetragonal (P4₂/nmc)": {"search": "PET-MAD relaxed 27 starts, of which 27 kept this phase, and r²SCAN+rVV10 refined 4.", "r²SCAN+rVV10": {"a_b_c_A": [5.255, 5.079, 5.113], "angles_deg": [89.4, 90.4, 90.0], "volume_per_cation_site_A3": 34.11, "by_element": {"Y": {"coordination": 7.7, "bond_A": 2.331, "bader_charge_e": 2.26}, "Hf": {"coordination": 6.5, "bond_A": 2.134, "bader_charge_e": 2.73}, "Zr": {"coordination": 6.5, "bond_A": 2.144, "bader_charge_e": 2.69}, "O": {"coordination": 3.4, "bond_A": 2.157, "bader_charge_e": -1.37}}, "mean_stress_in_the_plane_GPa": 1.6, "rms_shift_from_the_pure_phase_A": 0.29, "share_of_Hf_and_Zr_with_eight_bonds_of_those_that_vacancies_allow": 0.43}, "r²SCAN": {"a_b_c_A": [5.273, 5.09, 5.127], "angles_deg": [89.4, 90.4, 90.0]}, "PBEsol": {"a_b_c_A": [5.245, 5.073, 5.104], "angles_deg": [89.4, 90.4, 90.0]}, "LDA": {"a_b_c_A": [5.195, 5.036, 5.059], "angles_deg": [89.5, 90.3, 90.0]}, "gap_eV": {"r²SCAN+rVV10": 4.42, "r²SCAN": 4.46, "PBEsol": 3.94, "LDA": 3.91, "HSE06": 5.55}, "last_filled_and_first_empty_levels'_shifts_from_the_polar_phase_eV": {"HSE06": [-0.07, 0.15]}, "lowest_sites_found": [{"what": "anion vacancy", "bonded_sites": ["Hf", "Hf", "Zr", "Zr"], "nearest_dopant_A": 4.1, "nearest_vacancy_A": 5.3}, {"what": "anion vacancy", "bonded_sites": ["Hf", "Hf", "Zr", "Zr"], "nearest_dopant_A": 4.2, "nearest_vacancy_A": 5.3}]}, "best-oriented polar": {"search": "PET-MAD relaxed 19 starts, of which 19 kept this phase, and r²SCAN+rVV10 refined 2.", "r²SCAN+rVV10": {"a_b_c_A": [5.255, 5.079, 5.127], "angles_deg": [89.4, 90.0, 90.0], "volume_per_cation_site_A3": 34.21, "by_element": {"Y": {"bond_A": 2.287, "bader_charge_e": 2.25}, "Hf": {"coordination": 6.5, "bond_A": 2.121, "bader_charge_e": 2.72}, "Zr": {"coordination": 6.6, "bond_A": 2.143, "bader_charge_e": 2.68}, "O": {"coordination": 3.4, "bond_A": 2.144, "bader_charge_e": -1.36}}, "mean_stress_in_the_plane_GPa": 0.0}, "r²SCAN": {"a_b_c_A": [5.273, 5.09, 5.141], "angles_deg": [89.3, 90.1, 90.0]}, "PBEsol": {"a_b_c_A": [5.245, 5.073, 5.119], "angles_deg": [89.3, 90.0, 90.0]}, "LDA": {"a_b_c_A": [5.195, 5.036, 5.078], "angles_deg": [89.4, 89.9, 90.0]}, "gap_eV": {"r²SCAN+rVV10": 4.19, "r²SCAN": 4.23, "PBEsol": 3.76, "LDA": 3.75, "HSE06": 5.33}, "last_filled_and_first_empty_levels'_shifts_from_the_polar_phase_eV": {"HSE06": [0.0, 0.0]}}, "non-polar orthorhombic (Pbcn)": {"not_found": "It wasn't found without stress, so it wasn't tried as a film."}}, "r²SCAN+rVV10_structure_of_the_polar_phase": {"cell_A": [[10.51, 0.0, 0.0], [0.0, 10.158, 0.0], [-0.004, 0.115, 10.254]], "fractional_positions": {"Y": "0.0137 0.0039 0.9995; 0.2374 0.5188 0.2704; 0.5013 0.5113 0.5012; 0.4866 0.7447 0.7512", "Hf": "0.0166 0.0106 0.4934; 0.9814 0.2419 0.7502; 0.0079 0.5055 0.5063; 0.9830 0.7417 0.2484; 0.2651 0.2443 0.4976; 0.2409 0.7471 0.5150; 0.5032 0.2347 0.2564; 0.4888 0.2477 0.7573; 0.5175 0.5065 0.9934; 0.4911 0.7362 0.2318; 0.7398 0.0089 0.7530; 0.7672 0.2418 0.0009; 0.7703 0.2444 0.4975; 0.7687 0.7355 0.9939", "Zr": "0.9848 0.2440 0.2453; 0.0183 0.5065 0.0026; 0.9803 0.7400 0.7497; 0.2359 0.0102 0.2485; 0.2372 0.0088 0.7383; 0.2593 0.2306 0.9816; 0.2334 0.5079 0.7503; 0.2642 0.7396 0.0001; 0.5184 0.0066 0.0016; 0.5211 0.0208 0.5198; 0.7403 0.0030 0.2514; 0.7315 0.5073 0.2499; 0.7338 0.5089 0.7474; 0.7613 0.7402 0.4962", "O": "0.1412 0.1474 0.1218; 0.1195 0.1509 0.3721; 0.1347 0.1425 0.6173; 0.1231 0.1455 0.8611; 0.0818 0.4021 0.1766; 0.1740 0.4138 0.4536; 0.0633 0.4088 0.6870; 0.1857 0.4060 0.9329; 0.1294 0.6533 0.1275; 0.1033 0.6471 0.3850; 0.1226 0.6404 0.6311; 0.1152 0.6387 0.8773; 0.0728 0.9074 0.1871; 0.1826 0.9134 0.4202; 0.0806 0.8962 0.6573; 0.1876 0.8960 0.9019; 0.3864 0.1400 0.1273; 0.3762 0.0968 0.3805; 0.3886 0.1290 0.6266; 0.3686 0.0987 0.8722; 0.3931 0.3573 0.3700; 0.3232 0.3503 0.6669; 0.4271 0.3406 0.9274; 0.3888 0.6011 0.1267; 0.3659 0.6736 0.3805; 0.3603 0.6162 0.6276; 0.3644 0.6025 0.8812; 0.3261 0.8520 0.1743; 0.3433 0.8768 0.6263; 0.4340 0.8407 0.9423; 0.6415 0.1397 0.1292; 0.6226 0.1424 0.3818; 0.6383 0.1519 0.6270; 0.6165 0.1445 0.8785; 0.5610 0.4014 0.1665; 0.6706 0.3952 0.4147; 0.5685 0.4101 0.6866; 0.6810 0.4035 0.9262; 0.6335 0.6400 0.1194; 0.6141 0.6466 0.3639; 0.6356 0.6433 0.6200; 0.6248 0.6388 0.8768; 0.5685 0.9117 0.1808; 0.6562 0.8990 0.4270; 0.5758 0.9259 0.6845; 0.6832 0.9080 0.9290; 0.8822 0.1113 0.1306; 0.8669 0.1068 0.3779; 0.8888 0.1046 0.6250; 0.8617 0.1145 0.8725; 0.8200 0.3471 0.1729; 0.9291 0.3443 0.4226; 0.8200 0.3435 0.6696; 0.9355 0.3380 0.9293; 0.8841 0.6072 0.1247; 0.8607 0.6051 0.3753; 0.8798 0.6084 0.6249; 0.8681 0.5984 0.8744; 0.8187 0.8414 0.1700; 0.9221 0.8498 0.4191; 0.8191 0.8454 0.6725; 0.9253 0.8328 0.9166"}}, "notes_on_the_results": {"doubts": ["The cell that is listed as tetragonal is so only on average. It has distorted with the cell's own period, and only 43% of the Hf and Zr that could have eight bonds keep them. An undistorted tetragonal phase would lie higher."]}, "run_times": ["one phase's search with PET-MAD, and its r²SCAN+rVV10 relaxations in our DFT code, 5 runs (94 atoms): 1,120 to 3,285 s each on 4 vCPUs (AMD EPYC).", "one phase's search with PET-MAD, and its r²SCAN+rVV10 relaxations in our DFT code, 5 runs (94 atoms): 1,844 to 5,693 s each on 8 vCPUs (AMD EPYC).", "tighter r²SCAN+rVV10 relaxations of the phases in our DFT code, 6 runs (94 atoms): 69 to 109 s each on 8 vCPUs (AMD EPYC, AMD EPYC 9755).", "one phase's r²SCAN+rVV10 relaxations in our DFT code as a clamped film, with starts and steps from PET-MAD, 5 runs (94 atoms): 271 to 552 s each on 8 vCPUs (AMD EPYC, AMD EPYC 9755, Intel Xeon).", "r²SCAN+rVV10 single points in our DFT code, with a search for lower electronic states and Bader charges (94 atoms): 1,569 s on 8 vCPUs (AMD EPYC 9755).", "the phases, bands and saddle relaxed again in r²SCAN, in our DFT code, with steps from PET-MAD (94 atoms): 860 s on 8 vCPUs (AMD EPYC 9755).", "tighter r²SCAN relaxations of the phases in our DFT code (94 atoms): 550 s on 8 vCPUs (AMD EPYC 9755).", "r²SCAN single points in our DFT code, with a search for lower electronic states (94 atoms): 598 s on 8 vCPUs (AMD EPYC 9755).", "the phases, bands and saddle relaxed again in PBEsol, in our DFT code, with steps from PET-MAD (94 atoms): 686 s on 8 vCPUs (AMD EPYC 9755).", "tighter PBEsol relaxations of the phases in our DFT code (94 atoms): 200 s on 8 vCPUs (AMD EPYC 9755).", "PBEsol single points in our DFT code, with a search for lower electronic states (94 atoms): 148 s on 8 vCPUs (AMD EPYC 9755).", "the phases, bands and saddle relaxed again in LDA, in our DFT code, with steps from PET-MAD (94 atoms): 482 s on 8 vCPUs (AMD EPYC 9755).", "tighter LDA relaxations of the phases in our DFT code (94 atoms): 236 s on 8 vCPUs (AMD EPYC 9755).", "LDA single points in our DFT code, with a search for lower electronic states (94 atoms): 158 s on 8 vCPUs (AMD EPYC 9755).", "HSE06 single points in our DFT code, with a search for lower electronic states (94 atoms): 64 s on one H100."]}